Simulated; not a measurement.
{"formula": "La4SnP2", "space_group": "I-42d", "property": "Mössbauer parameters", "of": {"nucleus": "119Sn"}, "method": {"name": "r²SCAN+rVV10", "program": "dft", "known_error": "In our tests its isomer shifts missed 27 measured ones by 0.12 mm/s on average, and its splittings were typically a quarter off, and too large for tin(II)."}, "notes": ["The parameters are for atoms at rest. Velocities are for the γ ray of 23.87 keV. The splitting has the sign of eQVzz, for the excited level's tabulated quadrupole moment Q of −132 mb (Stone, IAEA, INDC(NDS)-0833, 2021).", "The hyperfine field rests on the calculated magnetic order, leaves out its orbital and dipolar parts, and isn't given as a value. At Sb in Pd₂MnSb it was 15% too large (Phys. Rev. C 13, OSTI 7362589).", "The isomer shift is against CaSnO₃ or SnO₂, from the density at the nucleus by a straight line that is fitted to the measured shifts of 27 sites. How well it ranks similar crystals hasn't been tested.", "Spin–orbit coupling is left out, which can move the gradients at and beside Sn. In our tests it moved some heavy elements' by next to nothing, and Bi's in Bi₂Se₃ by over half.", "The gradients are those of the magnetic state, whose order, uneven filling of the orbitals or slight distortion can give a site a gradient or an asymmetry that the structure's symmetry forbids."], "caution": "The crystal's structure or ground state is in some doubt; see the notes after the results.", "values": {"sites": {"Sn": {"isomer_shift_mm_per_s": 1.91, "quadrupole_splitting_mm_per_s": -0.02, "Vzz_1e21_V_per_m2": 0.26, "asymmetry": 0, "Vzz_axis": "along c", "contact_hyperfine_field_T": null}}}, "structure": {"cell": {"a": 9.326, "c": 9.212}, "sites": [["La", "16e", 0.0605, 0.1709, 0.3187], ["Sn", "4a", 0, 0, 0], ["P", "8d", 0.3704, 0.25, 0.125]], "relaxed_in": "r²SCAN+rVV10", "starting_structure": "a guess, made by putting other elements into another crystal's structure, and relaxing or resizing it with learned potentials"}, "ground_state": {"method": "r²SCAN+rVV10", "program": "dft", "energy_above_hull_meV_per_atom": 77, "magnetic_order": "ferromagnetic", "kind_of_order_is_decided_in_this_method": false}, "notes_on_the_results": {"notes": ["At Sn the calculation gives a contact hyperfine field of −0.2 T, counted as positive along the crystal's net spin moment.", "By Löwdin's projections, Sn's valence shell holds 1.34 s and 3.17 p electrons, of which the p orbital along the axis of Vzz holds 1.07 electrons, and the two across it 1.05 each on average. These counts move charge from anions to cations, so they compare only between sites with like neighbours, and to about 0.03 electron. In our tests an imbalance of under 0.2 electron followed the gradient poorly. In a few test crystals an s electron was worth about +3.6 mm/s of shift, and a p electron −0.4.", "The remaining notes are on the crystal's structure and ground state.", "The magnetic order is undecided, since a rougher run with opposed spins, which are slight within the atomic spheres, ended near or below parallel spins and wasn't followed up. DFT often gives a metal weak moments that the real one lacks, so this one's may not be real."]}, "run_times": {"this_property": ["r²SCAN+rVV10 single point with electric field gradients, 2 runs (14 atoms, spin-polarised): 85 s (6×6×6 k-mesh) and 2.9 min (8×8×8 k-mesh) on 16 vCPUs (Intel Xeon).", "r²SCAN+rVV10 single point (14 atoms, 6×6×6 k-mesh, spin-polarised): 72 s on 16 vCPUs (Intel Xeon).", "Together these used 88 vCPU-minutes."]}}